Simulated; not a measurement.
{"defect": "a vacancy of O", "passivant": "2 H", "place": "0.4 Å into the amorphous HfSiO₄ from interface 1, the upper (001) face of Si under HfSiO₄", "stack": "HfSiO₄ on Si(001)", "series": ["the passivants of one O vacancy (at O110, a vacancy of O) in a stack of HfSiO₄ on Si(001), by the passivant"], "model": "The clean cell has 234 atoms and is 10.9 × 10.9 Å in the plane. It repeats 17 Å of Si and 16 Å of amorphous HfSiO₄, with no vacuum. The cell is a periodic stack of 17 Å of Si(001), at its own r²SCAN lattice in the plane, and 16 Å of amorphous HfSiO₄, of about 5.5 g/cm³. The channel's two faces have 24 Si–O and 4 Si–H bonds, and 2 Si–Si between their own atoms. The film has just enough oxygen to close every shell. The learned potentials NEP89 and PET-MAD melted the film and cooled it over about 160 ps, with restraints that kept the faces' chosen bonds, the layers and a small dipole, and kept it from crystallising. It was chosen from several such quenches for a clean gap and a weak field in the channel, in r²SCAN. r²SCAN made and undid 24 defects in it, to let it settle, and relaxed its atoms and its period. A real interface has many local structures, and this is only one model.", "method": "Plane-wave PAW DFT in our DFT code, with waves that fade out about a cutoff of 510 eV and end at 561, the one k-point (¼, ¼, ¼) and 0.01 eV of Gaussian smearing. The meta-GGA r²SCAN and the screened hybrid HSE06 each relaxed all the atoms, at a fixed lattice. The learned potential PET-MAD, which knows no charge, relaxed 42 starts of the bare defect and 56 with the passivant, and proposed their forms. Rough neutral single points, and then the relaxed states' orbitals, suggested which charges could be stable with the Fermi level between about -1.6 and 2.7 eV on HSE06's scale below. No charge past ±4 was tried, nor past ±2 in a cell that differs from the clean one only by an O atom or an added H. r²SCAN relaxed the likeliest forms, and any that were built by rule, with the charge +2, +1 or 0 when bare and +4, +2, +1 or 0 with the passivant. In each charge that the bare defect or the passivated one held, it also relaxed any new form among the lowest two that another learned potential found from those forms and 32 or more distortions. For the bare and the passivated defect that search had two rounds, whose starts and forms are counted together, repeats included. The second had more and other distortions, and handed up to twice as many forms to r²SCAN. In the end each charge's Gaussian was moved across the layers from the defect's centre, by its fitted dipole over that charge and by 4 Å at most. The dipole was fitted again there, and that correction is the one used unless it gave a lower energy. The forms were then ranked again. HSE06 relaxed the lowest of them, and further starts. Each charge's lowest state was then solved again with a free spin and a search for lower electronic states. A charge counts only if it stays at the defect, and its periodic images are removed by this study's own solution of Komsa and Pasquarello's model for layered dielectrics. The single points are only of the charges that HSE06 holds. So small a cell can't show a shallow level. A layer's band edges are calculated apart, in the same functional on a k-mesh, and lined up by the potential at its inner atoms. They are the bulk material's, and lack a thin layer's confinement, though a monolayer's are those of the lone sheet. A crystal's have r²SCAN's shift from spin–orbit coupling, which nothing else has, and a glass's lie in the tails of its bands. No energy has vibrations or temperature.", "known_errors": "Against 10 measured activation energies of H₂'s reaction with dangling bonds and of the H's loss, with zero-point terms, HSE06 was 0.35 eV off on average (16% of their size). That missed our marks, but beat predicting no change between like cases. The others' mean misses were: HISS 0.36 eV (17%), r²SCAN 0.39 eV (18%). At the Si and Ge of a channel, its barriers counted from H₂ in the gas were on average 0.33 eV too low (21%), and its energies to free an H atom 0.48 eV too high (18%). Some of the measured barriers count from H₂ dissolved in the oxide, which could move that first error by 0.1 eV (6%) either way. Those are all in Si, SiGe, SiC or SiO₂, and no other material's, passivant's or step's energy was checked. r²SCAN's anharmonic X–H stretches were on average 2.6% from 12 measured ones, some of them on free surfaces. That failed our check, as it did no better between like cases than predicting no change. Against 10 measured levels of dangling bonds at Si and SiC under SiO₂, HSE06 was 0.58 eV off on average (28% of the gap). That failed our check, as it did no better between like cases than predicting no change. On Si its +1/0 levels were on average 0.31 eV too low (28%), and its 0/−1 levels 0.13 eV too high (12%). On SiC those of a C adatom over a second-layer C, which may not be the measured centre, were 2.01 eV too high (62%). Against 46 measured levels of main-group defects in bulk crystals, placed in the middle of such stacks' channels, HSE06 gave a value for 43, and was 0.13 eV off on average (7% of the gap). That missed our marks, but beat predicting no change between like cases. Against 24 measured levels of transition metals placed likewise, HSE06 was 0.18 eV off on average (13% of the gap). That passed our check. Against 9 measured levels in insulators, which are less surely assigned, HSE06 gave a value for 7, and was 0.54 eV off on average (8% of the insulator's calculated gap), mostly too low. That missed our marks, but beat predicting no change between like cases. Against 36 measured valence offsets at insulators, HSE06 was 0.73 eV off on average (36% of their size), mostly too low. That missed our marks, but beat predicting no change between like cases. HSE06's isotropic hyperfine couplings were a median of 22% from 9 measured ones. That missed our marks, but beat predicting no change between like cases. A 4×4 k-mesh moved r²SCAN's formation energies of seven defects by up to 0.03 eV (about 1%) in a stack on Si that is 12 Å wide, and a Si vacancy's by 0.18 eV (about 5%) in one of 11 Å. The search for forms had one round unless the method says two, and it can miss a lower one, above all in a glass. After one round, a harder search put some charge over 0.1 eV lower in r²SCAN in 18 of 70 random defects, by 0.55 eV on average (19% of those formation energies) and up to 1.3. After two, a third round did so in 8 of 50 others, by 0.47 eV on average (23% of those formation energies) and up to 1.0. A state with fewer than two unpaired electrons had our DFT code's light search for lower electronic states, and its standard one lowered none of 180 such states. In 139 defects, VASP's r²SCAN levels on the same structures differed by 0.02 eV on average (0.8% of the first layer's HSE06 gap). In 73 cases drawn at random, a wider search from another seed found a passivated form over 0.1 eV lower in r²SCAN for 21, by up to 3.44 eV (74% of its binding energy). In 69 cases, VASP's r²SCAN binding energy on the same structures differed by 0.03 eV on average (0.5%).", "notes": ["In HSE06's charge 0 the added atoms are a molecule, H₂, with no bond to the stack. So they don't passivate it, and their binding energy is that molecule's own bond, less the cost of its place there.", "The lone interstitial: In HSE06's charge +1 it brings the new bonds Hf144–O174, Hf152–O212 and O164–H235. In HSE06's charge −1 it brings the new bond Si129–H235.", "At a level outside the gap of Si, one of the two charges would in time give its carrier to those bands. It stays at the defect here, since this thin cell's gap is wider or its own atoms hold it.", "Bare: No vacancy was annealed. An ionic glass can close up around an ionised one, so charge +2 may reach lower forms, which would raise its levels. In two bulk cells of amorphous IGZO, anneals gained 0.5 to 0.9 eV, though much of that may have been the glass's own ageing.", "Bare: The defect may have further levels in its own layer's wider gap, since a charge whose orbital lies in the bands of Si can't be kept on it here.", "With the passivant: The defect may have further levels in its own layer's wider gap, since a charge whose orbital lies in the bands of Si can't be kept on it here.", "With the passivant: In charge +2 it lies 1.4 Å into the amorphous HfSiO₄ from interface 1, the upper (001) face of Si under HfSiO₄."], "conventions": "Edges, levels and orbitals count from each functional's own valence edge of Si, where that layer comes nearest to the bare defect, though a lone interstitial inside that layer counts from the edge at its own place. A built-in field makes that edge vary with depth, which moves any energy that changes the charge. A binding energy is what it takes to remove the passivant, and a reaction energy is negative where passivation gives energy off. An energy at an edge or at mid-gap has the Fermi level there in Si, and each defect in its lowest held charge. Atoms keep their numbers in the clean stack, added ones follow those, and z runs across the layers. Each near atom is at its periodic image nearest the defect, so a bond may cross the cell's edge. An IAO charge is an atom's charge in our DFT code's intrinsic atomic orbitals.", "band_edges_eV": {"HSE06": {"Si": {"valence": 0.0}, "amorphous HfSiO₄": {"valence": -2.77, "conduction": 3.13}}, "HISS": {"Si": {"valence": 0.0, "conduction": 1.41}, "amorphous HfSiO₄": {"valence": -3.17, "conduction": 3.57}}, "TASK": {"Si": {"valence": 0.0, "conduction": 1.0}, "amorphous HfSiO₄": {"valence": -2.51, "conduction": 3.2}}, "r²SCAN": {"Si": {"valence": 0.0, "conduction": 0.76}, "amorphous HfSiO₄": {"valence": -2.22, "conduction": 2.53}}, "G₀W₀ from HSE06, in the bulk crystal, on HSE06's scale, with no like correction to the defect's levels": {"known_error": "G₀W₀'s edges aren't shown to be better than the hybrids'. It has no vertex terms or vibrations, its gap of Si is 1.41 eV, or 26% over the 1.12 measured at room temperature, and a start from r²SCAN made seven crystals' gaps 6 to 15% narrower.", "Si": {"valence": -0.55, "conduction": 0.86}}}, "binding_energy_eV": {"against 2 free H atoms": {"with both in charge +2": {"HSE06": 5.53, "HISS": 5.68, "r²SCAN": 5.67}, "with both in charge +1": {"HSE06": 4.35, "HISS": 4.31}, "with both in charge 0": {"HSE06": 4.42, "HISS": 4.5, "r²SCAN": 4.59}, "at the valence edge": {"HSE06": 5.33, "HISS": 5.68, "r²SCAN": 4.93}, "at mid-gap": {"HSE06": 4.42, "HISS": 4.5, "r²SCAN": 4.59}, "at the conduction edge": {"HSE06": 4.42, "HISS": 4.5, "r²SCAN": 4.59}}, "against 2 separate atoms of interstitial H, as found at one place 7.6 Å into the amorphous HfSiO₄": {"at mid-gap, where HSE06 gives that the charge +1": {"HSE06": 1.36, "r²SCAN": 1.25}, "at the conduction edge, where HSE06 gives that the charge −1": {"HSE06": 0.47, "r²SCAN": 0.49}}}, "reaction_energy_at_mid-gap_eV": {"exchanging atoms with H₂ molecules": {"HSE06": 0.11, "HISS": 0.03, "r²SCAN": 0.08}}, "effect on the gap of Si": {"bare, it is neutral across the gap; with the passivant, it has a deep level in the gap": ["HSE06", "TASK", "r²SCAN"], "bare, it has a deep level in the gap; with the passivant, it has a deep level in the gap": ["HISS"]}, "lowest_held_charges_as_the_Fermi_level_rises_through_that_gap": {"bare": {"HSE06": ["0"], "HISS": ["+2", "0"], "TASK": ["0"], "r²SCAN": ["0"]}, "passivated": {"HSE06": ["+2", "0"], "HISS": ["+2", "0"], "TASK": ["+2", "0"], "r²SCAN": ["+2", "0"]}}, "charge_transition_levels_eV": {"bare": {"+2/+1, which are never the lowest together in HSE06": {"HSE06": -0.05, "HISS": 0.09, "TASK": -0.42}, "+2/0": {"HSE06": -0.1, "HISS": 0.06, "TASK": -0.47, "r²SCAN": -0.37}, "+1/0, which are never the lowest together in HSE06": {"HSE06": -0.15, "HISS": 0.02, "TASK": -0.51}}, "passivated": {"+2/0": {"HSE06": 0.45, "HISS": 0.65, "TASK": 0.08, "r²SCAN": 0.17}, "+1/0, which are never the lowest together in HSE06": {"HSE06": -0.22, "HISS": -0.16, "TASK": -0.32, "r²SCAN": -0.23}}}, "agreement_of_the_functionals": {"spread_of_the_binding_energy_at_mid-gap": "0.17 eV, or 4% of HSE06's binding energy", "all_give_the_reaction_with_the_elements_one_sign": true}, "bare_at_mid-gap_in_HSE06": [{"charge": "0", "net_spin_moment_mu_B": 0, "atoms": [{"atom": "Si99", "bonds_angstrom": {"O106": 1.671, "Si89": 2.358, "Si96": 2.365, "Hf178": 2.792}, "bond_angles_degrees": [101.0, 102.2, 105.8, 108.1, 115.6, 122.4], "iao_charge": 0.31, "iao_charge_in_the_clean_stack": 1.07}, {"atom": "Hf178", "bonds_angstrom": {"O203": 1.926, "O111": 1.942, "O170": 2.138, "O171": 2.188, "O192": 2.765, "Si99": 2.792}, "iao_charge": 1.48, "iao_charge_in_the_clean_stack": 1.65}, {"atom": "O111", "bonds_angstrom": {"Si100": 1.616, "Hf178": 1.942}, "bond_angles_degrees": [178.4], "iao_charge": -0.81, "iao_charge_in_the_clean_stack": -0.84}, {"atom": "Hf196", "bonds_angstrom": {"O192": 1.93, "O209": 1.951, "O147": 2.075, "O220": 2.126, "O133": 2.216, "O105": 2.516}, "iao_charge": 1.65, "iao_charge_in_the_clean_stack": 1.66}], "distances_across_the_defect_angstrom": {"Si99–Hf178": 2.79}, "new_bonds_angstrom": {"Si99–Hf178": 2.79}, "broken_bonds_angstrom": {"O111–Hf196": 3.31}, "largest_move_of_a_host_atom_angstrom": {"within 5 Å": 0.78, "beyond": 0.3}, "included_correction_for_periodic_images_eV": -0.03}], "passivated_in_HSE06": [{"charge": "+2", "net_spin_moment_mu_B": 0, "atoms": [{"atom": "H235", "bonds_angstrom": {"O183": 0.966}, "iao_charge": 0.42}, {"atom": "H236", "bonds_angstrom": {"Si99": 1.548, "Hf178": 2.03}, "bond_angles_degrees": [150.3], "iao_charge": -0.21}, {"atom": "Si99", "bonds_angstrom": {"H236": 1.548, "O106": 1.63, "Si89": 2.313, "Si96": 2.318}, "bond_angles_degrees": [101.8, 102.5, 108.9, 109.0, 113.5, 119.7], "iao_charge": 0.75, "iao_charge_in_the_clean_stack": 1.07}, {"atom": "Hf178", "bonds_angstrom": {"O203": 1.91, "O111": 1.92, "H236": 2.03, "O170": 2.106, "O171": 2.191, "O192": 2.33}, "iao_charge": 1.61, "iao_charge_in_the_clean_stack": 1.65}, {"atom": "O111", "bonds_angstrom": {"Si100": 1.627, "Hf178": 1.92}, "bond_angles_degrees": [172.1], "iao_charge": -0.8, "iao_charge_in_the_clean_stack": -0.84}, {"atom": "Hf196", "bonds_angstrom": {"O209": 1.936, "O192": 2.004, "O147": 2.06, "O220": 2.13, "O133": 2.214, "O105": 2.462}, "iao_charge": 1.68, "iao_charge_in_the_clean_stack": 1.66}], "distances_across_the_defect_angstrom": {"Si99–Hf178": 3.46}, "new_bonds_angstrom": {"Si99–H236": 1.55, "Hf178–H236": 2.03, "O183–H235": 0.97}, "broken_bonds_angstrom": {"O111–Hf196": 3.3}, "largest_move_of_a_host_atom_angstrom": {"within 5 Å": 0.77, "beyond": 0.24}, "included_correction_for_periodic_images_eV": 0.24}, {"charge": "+1", "net_spin_moment_mu_B": 1, "atoms": [{"atom": "H235", "bonds_angstrom": {"Si99": 1.61, "Hf178": 2.025}, "bond_angles_degrees": [110.1], "iao_charge": -0.18}, {"atom": "H236", "bonds_angstrom": {"Si99": 1.595, "Hf178": 2.102}, "bond_angles_degrees": [107.1], "iao_charge": -0.16}, {"atom": "Si99", "bonds_angstrom": {"H236": 1.595, "H235": 1.61, "O106": 1.63, "Si89": 2.437, "Si96": 2.478}, "iao_charge": 0.8, "iao_charge_in_the_clean_stack": 1.07}, {"atom": "Hf178", "bonds_angstrom": {"O203": 1.94, "O111": 1.943, "H235": 2.025, "H236": 2.102, "O170": 2.133, "O171": 2.202, "O192": 2.444}, "iao_charge": 1.5, "iao_charge_in_the_clean_stack": 1.65}, {"atom": "O111", "bonds_angstrom": {"Si100": 1.617, "Hf178": 1.943}, "bond_angles_degrees": [170.5], "iao_charge": -0.81, "iao_charge_in_the_clean_stack": -0.84}, {"atom": "Hf196", "bonds_angstrom": {"O209": 1.945, "O192": 1.982, "O147": 2.029, "O220": 2.12, "O133": 2.216, "O105": 2.633}, "iao_charge": 1.67, "iao_charge_in_the_clean_stack": 1.66}], "distances_across_the_defect_angstrom": {"Si99–Hf178": 2.99}, "new_bonds_angstrom": {"Si99–H235": 1.61, "Si99–H236": 1.59, "Hf178–H235": 2.02, "Hf178–H236": 2.1}, "broken_bonds_angstrom": {"O111–Hf196": 3.45}, "largest_move_of_a_host_atom_angstrom": {"within 5 Å": 0.86, "beyond": 0.31}, "hirshfeld_spins": {"Si96": 0.17, "Si89": 0.12, "Si99": 0.1, "Hf178": 0.04}, "hyperfine_couplings_MHz": [{"atom": "Si96", "isotope": "Si-29", "isotropic": -41.2, "principal_values": [-100.1, -12.1, -11.4]}, {"atom": "H235", "isotope": "H-1", "isotropic": 91.2, "principal_values": [87.9, 88.4, 97.2]}, {"atom": "Si99", "isotope": "Si-29", "isotropic": 70.9, "principal_values": [51.7, 78.4, 82.5]}, {"atom": "Si89", "isotope": "Si-29", "isotropic": -28.4, "principal_values": [-69.8, -8.6, -6.7]}], "localised_orbitals": [{"eV": 0.28, "spin": "down", "filling": 0.0, "largest_shares": {"Si96": 0.16, "Si89": 0.11, "Si99": 0.09, "H235": 0.06}}], "included_correction_for_periodic_images_eV": 0.02}, {"charge": "0", "net_spin_moment_mu_B": 0, "atoms": [{"atom": "H235", "bonds_angstrom": {"H236": 0.747}, "iao_charge": 0.04}, {"atom": "H236", "bonds_angstrom": {"H235": 0.747}, "iao_charge": -0.03}, {"atom": "Si99", "bonds_angstrom": {"O106": 1.671, "Si89": 2.359, "Si96": 2.366, "Hf178": 2.788}, "bond_angles_degrees": [101.0, 102.6, 105.4, 108.6, 115.9, 121.7], "iao_charge": 0.31, "iao_charge_in_the_clean_stack": 1.07}, {"atom": "Hf178", "bonds_angstrom": {"O111": 1.925, "O203": 1.94, "O170": 2.139, "O171": 2.204, "O192": 2.766, "Si99": 2.788}, "iao_charge": 1.47, "iao_charge_in_the_clean_stack": 1.65}, {"atom": "O105", "bonds_angstrom": {"Si101": 1.683, "Si100": 1.69}, "bond_angles_degrees": [132.3], "iao_charge": -0.88, "iao_charge_in_the_clean_stack": -0.87}, {"atom": "Hf196", "bonds_angstrom": {"O192": 1.942, "O209": 2.019, "O147": 2.074, "O220": 2.199, "O133": 2.22, "O174": 2.305}, "iao_charge": 1.66, "iao_charge_in_the_clean_stack": 1.66}, {"atom": "O111", "bonds_angstrom": {"Si100": 1.625, "Hf178": 1.925}, "bond_angles_degrees": [173.8], "iao_charge": -0.8, "iao_charge_in_the_clean_stack": -0.84}], "distances_across_the_defect_angstrom": {"Si99–Hf178": 2.79}, "new_bonds_angstrom": {"Si99–Hf178": 2.79, "O174–Hf196": 2.31, "H235–H236": 0.75}, "broken_bonds_angstrom": {"O105–Hf196": 2.93, "O111–Hf196": 3.51}, "largest_move_of_a_host_atom_angstrom": {"within 5 Å": 1.06, "beyond": 0.27}, "included_correction_for_periodic_images_eV": -0.09, "near_atoms_angstrom": {"H236": [0.91, 0.0, -0.19], "H235": [0.78, -0.63, 0.19], "O111": [-0.43, 2.3, 0.02], "Hf178": [-1.53, 1.39, 1.31], "O203": [-0.12, 0.59, 2.38], "Si99": [-2.45, -0.19, -0.8], "Si89": [-0.98, -1.42, -2.16], "O109": [0.39, -2.72, 0.7], "Si127": [0.93, 2.59], "Si100": [0.61, 2.96, -1.04], "Si92": [1.88, 1.36, -2.21], "Si98": [-0.01, -3.13, -0.83], "O209": [1.95, 2.12, 1.61], "H114": [3.31, 0.0, 0.37], "Si84": [0.45, -0.06, -3.48], "O135": [2.32, -0.43, 2.63], "Si103": [3.65, 0.38, -1.02], "O106": [-3.57, -1.37, -0.39], "O171": [-3.15, 0.23, 2.26], "O105": [1.61, 4.09, -0.27], "O192": [-0.54, 3.7, 2.46], "Si96": [-3.71, 1.27, -2.17], "O170": [-2.84, 2.91, 2.04], "O174": [1.57, 1.88, 3.94], "Hf196": [1.4, 3.77, 2.63], "O220": [-5.0, 2.12], "Si101": [2.74, 5.18, -0.86], "O147": [1.19, 4.34, 4.62], "O133": [3.24, 4.99, 2.85]}}], "hydrogen's_vibrations_in_r²SCAN": {"charge": "0", "stretches_with_only_that_bond's_atoms_moving_per_cm": [{"bond": "H235–H236", "length_angstrom": 0.745, "with_H": {"harmonic": 4335, "anharmonic_fundamental": 4076}, "with_D": {"harmonic": 3066, "anharmonic_fundamental": 2936}}], "harmonic_modes_of_its_H_with_all_other_atoms_held_per_cm": [332, 351, 391, 468, 512, 4337], "their_zero_point_energy_eV": {"H": 0.396, "D": 0.28}}, "higher_forms_with_the_passivant": {"charge +2": {"r²SCAN": [{"eV_higher": 0.82, "net_spin_moment_mu_B": 0, "new_bonds_angstrom": {"Si99–H236": 1.52, "O106–H235": 0.98, "Hf178–H236": 2.12}, "broken_bonds_angstrom": {"O111–Hf196": 3.44}}, {"eV_higher": 0.91, "net_spin_moment_mu_B": 0, "new_bonds_angstrom": {"Si99–H235": 1.52, "O106–H236": 0.98, "Hf178–H235": 2.11}, "broken_bonds_angstrom": {"O111–Hf196": 3.42}}, {"eV_higher": 1.08, "net_spin_moment_mu_B": 0, "new_bonds_angstrom": {"Si99–Hf178": 2.76, "O109–H235": 0.97, "O115–H236": 0.97}, "broken_bonds_angstrom": {"O111–Hf196": 3.21}}, {"net_spin_moment_mu_B": 0, "new_bonds_angstrom": {"Si99–H236": 1.56, "O171–H235": 1.0, "Hf178–H236": 2.02}, "broken_bonds_angstrom": {"O111–Hf196": 3.31}}, {"eV_higher": 1.42, "net_spin_moment_mu_B": 0, "new_bonds_angstrom": {"Si99–Hf178": 2.74, "O109–H236": 0.97, "O203–H235": 0.98}, "broken_bonds_angstrom": {"O111–Hf196": 3.22}}, {"eV_higher": 1.74, "net_spin_moment_mu_B": 0, "new_bonds_angstrom": {"Si99–Hf178": 2.73, "O115–H236": 0.97, "O174–Hf196": 2.33, "O203–H235": 1.0}, "broken_bonds_angstrom": {"O111–Hf196": 3.4}}, {"eV_higher": 2.24, "net_spin_moment_mu_B": 0, "new_bonds_angstrom": {"Si99–Hf178": 2.78, "O115–H235": 0.97, "O171–H236": 1.06}, "broken_bonds_angstrom": {"O111–Hf196": 3.18}}, {"eV_higher": 2.45, "net_spin_moment_mu_B": 0, "new_bonds_angstrom": {"Si99–Hf178": 2.73, "O111–H235": 1.01, "O174–Hf196": 2.3, "O203–H236": 1.01}, "broken_bonds_angstrom": {"O105–Hf196": 2.97, "O111–Hf196": 3.42, "Hf178–O192": 2.93}}]}, "charge +1": {"r²SCAN": [{"eV_higher": 0.23, "net_spin_moment_mu_B": 1, "new_bonds_angstrom": {"Si96–H235": 1.56, "Si99–H236": 1.55, "Hf178–H235": 2.45, "Hf178–H236": 2.08}, "broken_bonds_angstrom": {"Si88–Si96": 3.07, "O111–Hf196": 3.33}}]}, "charge 0": {"r²SCAN": [{"eV_higher": 0.07, "net_spin_moment_mu_B": 0, "new_bonds_angstrom": {"Si99–H236": 1.54, "Si100–H235": 1.51, "Hf178–H236": 2.13}, "broken_bonds_angstrom": {"Si100–O105": 3.2, "O111–Hf196": 3.06}}, {"eV_higher": 0.13, "net_spin_moment_mu_B": 0, "new_bonds_angstrom": {"Si99–Hf178": 2.79, "H235–H236": 0.74}, "broken_bonds_angstrom": {"O111–Hf196": 3.26}}, {"eV_higher": 0.19, "net_spin_moment_mu_B": 0, "new_bonds_angstrom": {"Si99–H236": 1.52, "Hf178–H235": 1.88, "Hf178–H236": 2.21}}, {"eV_higher": 0.26, "net_spin_moment_mu_B": 0, "new_bonds_angstrom": {"Si99–H235": 1.67, "Si99–H236": 1.65, "Hf178–H235": 1.93, "Hf178–H236": 2.0}, "broken_bonds_angstrom": {"O111–Hf196": 3.32}}]}}, "charges_tried_and_not_held_with_the_passivant": {"r²SCAN": {"+4": "a hole lay in the stack's own filled states, wholly or in part"}}, "run_times": ["r²SCAN relaxation in our DFT code, 35 runs (233 to 235 atoms): 92 to 997 s each on 16 vCPUs (AMD EPYC, AMD EPYC 9755, Intel Xeon).", "search of the defect's forms with the learned potential PET-MAD, 6 runs (233 to 235 atoms): 206 to 572 s each on 16 vCPUs (AMD EPYC, Intel Xeon).", "r²SCAN single point with a search for lower states in our DFT code, 5 runs (233 to 235 atoms): 191 to 1,319 s each on 16 vCPUs (AMD EPYC, Intel Xeon).", "r²SCAN rough single points on the proposed forms in our DFT code, 16 runs (233 to 235 atoms): 48 to 233 s each on 16 vCPUs (AMD EPYC, AMD EPYC 9755, Intel Xeon, Intel Xeon 6975P-C).", "relaxations with a learned potential, and not DFT, 14 runs (233 to 235 atoms): 3 to 20 s each on one shared H100.", "HSE06 relaxation in our DFT code, 6 runs (233 to 235 atoms): 419 to 695 s each on 16 vCPUs (AMD EPYC).", "HSE06 single point with a search for lower states in our DFT code (234 atoms): 46 s on one H200.", "HSE06 relaxation in our DFT code, 5 runs (233 to 235 atoms): 18 to 30 s each on one H100.", "HSE06 single point with a search for lower states in our DFT code, 6 runs (233 to 235 atoms): 45 to 51 s each on one H100.", "r²SCAN relaxation in our DFT code, 35 runs (234 to 235 atoms): 12 to 23 s each on one H100.", "r²SCAN single point with a search for lower states in our DFT code, 5 runs (235 atoms): 15 to 16 s each on one H100.", "HISS single point with a search for lower states in our DFT code, 2 runs (233 atoms): 65 to 69 s each on one H200.", "HISS single point with a search for lower states in our DFT code, 5 runs (233 to 235 atoms): 62 to 94 s each on one H100.", "TASK single point with a search for lower states in our DFT code, 4 runs (233 to 234 atoms): 209 to 313 s each on 16 vCPUs (AMD EPYC).", "TASK single point with a search for lower states in our DFT code, 3 runs (235 atoms): 14 to 15 s each on one H100.", "r²SCAN displacements of hydrogen in our DFT code (235 atoms): 916 s on 16 vCPUs (AMD EPYC 9755).", "HSE06 single point with a search for lower states in our DFT code, 2 runs (235 atoms): 1,807 to 3,003 s each on 32 vCPUs (AMD EPYC, Intel Xeon)."]}